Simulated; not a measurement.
{"formula": "V2O3F3", "space_group": "P1", "property": "Bader charges", "method": {"name": "r²SCAN+U (U = 1 eV on V), with Bader's analysis of the density", "program": "our DFT code", "known_error": "In our tests on over 100 crystals, our DFT code's and VASP's mean charges of an element differed by 0.01 e in the median, and by about 0.3 e at most, in perchlorates, where our DFT code's match a calculation with all the electrons."}, "notes": ["Sites are numbered by element in the order of the structure's list, and are given only where an element's atoms differ by 0.05 e or more.", "A Bader charge is not an oxidation state: in a salt it's usually smaller, and in an alloy it also counts how the atoms share the space.", "Our own script averages the atoms' charges, and gives any maximum of the density on a bond between two like atoms of a non-metal or metalloid to those atoms.", "The remaining notes are on the crystal's structure and ground state.", "r²SCAN+U can choose the wrong magnetic order, or give one to a crystal that really has none.", "A U can give moments to a compound with one d electron that really has none, as it does the metal SrVO₃, and VO₂, whose ions really pair."], "caution": "The crystal's structure or ground state is in some doubt; see the notes after the results.", "structure": {"cell": {"a": 5.11, "b": 5.175, "c": 5.269, "alpha": 60.15, "beta": 88.24, "gamma": 59.7}, "sites": [["V", "1a", 0, 0, 0], ["V", "1a", 0.4961, 0.9881, 0.5217], ["O", "1a", 0.146, 0.0537, 0.2204], ["O", "1a", 0.2335, 0.064, 0.7147], ["O", "1a", 0.7937, 0.9183, 0.7086], ["F", "1a", 0.3146, 0.4781, 0.2035], ["F", "1a", 0.6366, 0.4939, 0.7181], ["F", "1a", 0.7194, 0.8965, 0.2228]], "relaxed_in": "r²SCAN+U (U = 1 eV on V)", "starting_structure": "a calculated one from the Materials Project"}, "values": {"mean_charges_e": {"V": 2.34, "O": -0.86, "F": -0.7}, "charges_of_unlike_sites_e": {"V1": 2.27, "V2": 2.4, "O1": -0.83, "O2": -0.9, "O3": -0.83}, "mean_basin_volumes_Å3": {"V": 6.8, "O": 14.8, "F": 13.5}}, "ground_state": {"method": "r²SCAN+U", "program": "our DFT code", "energy_above_hull_meV_per_atom": 23, "magnetic_order": "antiferromagnetic"}, "notes_on_the_results": {"notes": ["The remaining notes are on the crystal's structure and ground state.", "Another structure of this formula, one from the Materials Project in space group P1 too but with its atoms arranged differently, lies 11 meV per atom below the crystal."]}, "run_times": {"this_property": ["Our DFT code, r²SCAN+U single point with Bader charges (16 atoms, 192 k-points, spin-polarised): 46 s on 16 vCPUs (Intel Xeon)."]}}